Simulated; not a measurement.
{"formula": "Li2AcPuO6", "space_group": "R-3", "property": "effective masses", "method": {"name": "r²SCAN without spin–orbit coupling or phonons, as the bare bands' conductivity masses, averaged over each edge's carriers at 300 K", "program": "The DFT code and BoltzTraP2 26.3.1"}, "notes": ["A carrier's mass is the harmonic mean over directions.", "The distance to the next band is the least at one k-point, among the states within 0.1 eV of the edge.", "The moments are held in their order, which a real crystal may have lost at 300 K. Another order, even of nearly the same energy, can halve or double a heavy mass.", "In reality an actinide's 5f bands are much changed by spin–orbit coupling and by correlation, which are left out, so the figures for any edge that is made of them are only a rough guide.", "The remaining notes are on the crystal's structure and ground state.", "A partly filled 5f shell has several states in r²SCAN, and a calculation can end in one that is up to 0.1 eV per atom above the lowest, with another gap and another ranking of the magnetic orders.", "r²SCAN puts the filled 5f levels of plutonium too high and the empty ones too low, so the real gap may be much wider than r²SCAN's, as it was by 1.5 to 2 eV in our tests of three dioxides.", "With spin–orbit coupling a gap in r²SCAN is usually too narrow, so it needn't be nearer the real one than the gap without.", "r²SCAN can choose the wrong magnetic order, or give one to a crystal that really has none."], "caution": "Some of these results are doubtful; see the notes after them.", "structure": {"cell": {"a": 5.327, "c": 17.023}, "sites": [["Li", "6c", 0, 0, 0.1944], ["Ac", "3a", 0, 0, 0], ["Pu", "3b", 0, 0, 0.5], ["O", "18f", 0.0011, 0.3104, 0.5662]], "relaxed_in": "r²SCAN", "starting_structure": "a calculated one from the Alexandria database"}, "values": {"electron_mass_mₑ": 15, "electron_masses_by_direction_mₑ": {"in the ab plane": 12, "along c": 29}, "electron_density_of_states_mass_mₑ": 8.1, "effective_density_of_conduction_states_at_300_K_per_cm3": 5.8e+20, "distance_to_the_next_conduction_band_of_its_spin_eV": 0.01, "hole_mass_mₑ": 8.3, "hole_masses_by_direction_mₑ": {"in the ab plane": 7.9, "along c": 9.3}, "hole_density_of_states_mass_mₑ": 18, "effective_density_of_valence_states_at_300_K_per_cm3": 2e+21, "distance_to_the_next_valence_band_of_its_spin_eV": 0.0}, "ground_state": {"method": "r²SCAN", "program": "dft", "energy_above_hull_meV_per_atom": 11, "magnetic_order": "antiferromagnetic"}, "notes_on_the_results": {"notes": ["The magnetic cell is twice as large as the crystal's primitive cell. That folds the bands, so the next band can be the same one, brought from another wavevector.", "The remaining notes are on the crystal's structure and ground state.", "The ground state's moments on plutonium are the spins alone, without the orbital moments that spin–orbit coupling brings. The real moments on plutonium, and their order, may be quite different, or they may vanish."], "on_the_method": {"known_error": "We have no test on magnets or on bands as narrow as its electrons' and holes', whose masses depend strongly on the functional, and whose real carriers often hop as small polarons."}}, "run_times": {"this_property": ["r²SCAN single point with band energies, 6 runs (20 atoms, 196 k-points, spin-polarised): from 29 s (bands at 1 k-point) to 93 s (bands at 320 k-points) on 16 vCPUs (Intel Xeon), summing to 6.1 min.", "BoltzTraP2, band interpolation and Boltzmann transport (20 atoms, 30 bands, 345 irreducible k-points): 11 s on 4 vCPUs (AMD EPYC).", "Together these used 98 vCPU-minutes."]}}